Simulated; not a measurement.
{"material": "amorphous Sb₄₈Te₂₉Se₂₃", "nominal_atomic_percent": {"Sb": 48.0, "Se": 23.0, "Te": 29.0}, "how_its_cells_were_made": "A learned potential (a NEP) cooled 6 melts of about 100 atoms (starting temperature 1200 K) at 0.7 to 2.1 K/ps, under 0.3 GPa, and another, PET-MAD, annealed them. VASP, in r²SCAN+rVV10 without spin, then relaxed each glass's atoms and volume at 0 K. The melts were cooled under a load, which was chosen to bring six trial glasses near their measured densities. So fast a quench leaves more disorder than a real glass has, and the composition may really crystallise or unmix.", "cell": "Number 1 of 6. One cell's values scatter about the glass's.", "atoms_in_the_cell": {"Sb": 48, "Se": 23, "Te": 29}, "structure": {"method": "A learned potential's quench, last relaxed in r²SCAN+rVV10 by our DFT code.", "cubic_cell_side_angstrom": 14.909, "positions_angstrom": {"Sb": [[5.81, 13.79, 7.59], [14.56, 10.82, 10.91], [8.51, 12.0, 12.6], [10.08, 14.8, 1.46], [11.45, 8.36, 2.26], [10.41, 6.83, 11.06], [0.67, 7.41, 13.25], [2.71, 5.36, 7.74], [11.56, 2.94, 12.45], [4.31, 9.72, 5.81], [7.29, 3.31, 13.27], [6.06, 11.49, 4.32], [0.0, 3.58, 14.42], [0.87, 6.6, 10.49], [6.05, 4.6, 1.9], [5.7, 2.47, 6.9], [8.83, 2.46, 4.7], [4.61, 14.53, 11.36], [14.69, 13.46, 8.72], [14.84, 8.67, 7.22], [8.67, 4.51, 7.94], [10.88, 14.23, 10.15], [6.18, 0.06, 0.05], [3.94, 7.75, 1.0], [10.93, 4.34, 1.39], [4.06, 11.8, 1.18], [7.62, 9.18, 3.43], [0.51, 0.78, 7.03], [12.84, 12.19, 2.75], [1.75, 1.42, 13.45], [1.49, 2.71, 10.83], [1.43, 11.04, 0.03], [8.96, 11.05, 0.47], [5.38, 6.58, 7.91], [12.6, 1.5, 7.38], [6.84, 9.85, 9.44], [12.84, 1.51, 4.49], [10.38, 9.81, 6.21], [8.16, 7.31, 14.48], [11.81, 6.22, 7.5], [14.3, 5.56, 4.75], [3.5, 0.5, 4.13], [7.26, 0.52, 10.57], [2.88, 4.75, 3.2], [14.47, 14.37, 13.37], [12.03, 13.54, 7.58], [1.82, 7.15, 5.58], [2.35, 11.09, 4.14]], "Se": [[3.71, 14.37, 1.62], [7.04, 4.4, 5.59], [11.42, 12.73, 0.53], [3.37, 3.46, 6.06], [13.58, 9.85, 1.99], [8.48, 8.15, 5.71], [10.71, 4.4, 10.06], [2.2, 5.78, 0.87], [13.75, 4.35, 12.16], [10.24, 10.88, 3.87], [12.42, 8.01, 5.6], [5.8, 5.44, 14.37], [13.97, 4.72, 7.24], [10.22, 4.77, 13.71], [6.71, 9.32, 0.36], [14.85, 14.53, 4.78], [5.05, 8.03, 10.03], [7.65, 9.64, 11.88], [5.02, 2.04, 13.03], [4.08, 2.79, 2.0], [6.0, 0.74, 4.79], [13.93, 9.4, 12.99], [8.27, 13.27, 9.58]], "Te": [[0.04, 11.14, 5.84], [0.29, 13.32, 1.44], [1.69, 8.92, 2.36], [7.84, 12.32, 6.29], [11.02, 4.22, 4.65], [0.55, 3.24, 3.55], [8.6, 0.42, 13.13], [4.62, 12.06, 9.56], [3.01, 4.99, 11.7], [12.78, 1.8, 0.12], [10.7, 8.92, 14.45], [3.14, 8.79, 13.3], [1.57, 12.51, 12.26], [3.33, 13.37, 6.19], [7.67, 13.5, 2.13], [6.28, 4.36, 9.48], [7.84, 2.57, 1.12], [8.88, 6.27, 2.15], [3.39, 1.21, 9.32], [12.73, 7.85, 9.72], [5.45, 12.42, 13.69], [13.74, 0.47, 10.64], [8.96, 7.69, 8.79], [5.2, 7.67, 4.09], [13.11, 6.18, 1.37], [11.27, 11.88, 11.64], [1.78, 9.26, 9.65], [10.64, 14.65, 4.25], [8.93, 1.61, 7.42]]}}, "density": {"method": "The volume that VASP's r²SCAN+rVV10 gave after the learned potential's quench.", "known_error": "It was about 4% under the measured density in 32 chalcogenide glasses and films.", "g_per_cm3": 5.69}, "thermal_conductivity": {"method": "Calculated by the harmonic theory of Allen and Feldman, in r²SCAN+rVV10 without spin, by our plane-wave PAW DFT code. That relaxed the cell's atoms again at its volume, to 0.003 eV/Å, and found its force constants by perturbation theory, at 300 eV and Γ. They were interpolated to 4×4×4 wavevectors, with the long-ranged forces of the Born charges. A mode's diffusivity sums its couplings to the others by the heat flux, and we gave that sum's delta function a Gaussian's standard deviation of 0.29 meV, which is four spacings of the lower half of the modes. The modes have Bose–Einstein statistics, and the structure is frozen at every temperature. Anharmonicity, the long free paths of sound waves, any electrons' heat and a film's interfaces are left out.", "known_error": "It usually reads low, and it failed its check on changes. For about 35 chalcogenide glasses and films at room temperature, it gave a median of about 0.75 of the measured value, and 0.6 to 1.15 for eight in ten. Most bulk selenides read about 0.7, as did Ge₂Sb₂Te₅, the best-measured film, while one laboratory's films and two Te-rich glasses mostly read high. It followed the changes among bulk Ge–Ga–Se glasses, but among like tellurides it did worse than assuming none. Other temperatures are unchecked, and many such glasses soften or crystallise below 600 K.", "at_300_k_w_per_m_k": 0.173, "along_x_y_and_z_at_300_k_w_per_m_k": [0.184, 0.174, 0.161], "by_temperature_w_per_m_k": {"100 K": 0.16, "150 K": 0.168, "200 K": 0.171, "250 K": 0.172, "300 K": 0.173, "400 K": 0.174, "500 K": 0.174, "600 K": 0.174}}, "dielectric_response": {"method": "Perturbation theory in r²SCAN+rVV10 by our DFT code, on one shifted k-point, with the ions' part from the harmonic modes at Γ. One soft mode can dominate that part in a cell.", "known_error": "These weren't checked against measurements, and defect levels in a quenched cell's gap can inflate them. In 99 chalcogenide cells the electronic constant was a median 6% above that of a method in VASP, and the static one 9%. In this cell, the program warned that the k-points may be too few for this response.", "electronic_dielectric_constant": 17.1, "static_dielectric_constant": 55.5, "mean_born_charges_e": {"Sb": 2.66, "Se": -2.78, "Te": -2.2}}, "notes_on_the_results": {"remarks": ["1 of the 6 melts showed Bragg peaks at first, and ended amorphous only when cooled again, faster."]}, "run_times": ["r²SCAN+rVV10 relaxation, perturbation theory with a field and Allen–Feldman sums in our DFT code (100 atoms): 3,058 s on 16 vCPUs (AMD EPYC)."]}